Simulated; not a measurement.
{"formula": "InGaAs2", "space_group": "I-42d", "property": "point defect", "of": {"defect": "Sn on In's site"}, "method": {"name": "HSE06 supercell at one k-point, with the atoms held where r²SCAN+rVV10 left them after a search in PBEsol, and corrected for its size", "program": "VASP 6.6.1, with our DFT code for the band gap and the permittivities, and pydefect 0.10.1 for the correction", "known_error": "Twenty donors' levels were 0.13 eV from measured ones on average, but the eight deeper than 0.1 eV were 0.3 off and the worst 1.2."}, "notes": ["Charges from +1 to −1 were calculated, in a supercell of 48 atoms whose images lie 11.0 Å apart. There, at one mean-value k-point, away from Γ, VASP relaxed eight defect structures with PBEsol, and then, with r²SCAN+rVV10, the best at each charge that the defect held. A relaxation stops, often at its first step in the second functional, once it is predicted to gain under 4 meV more in the first or 8 meV in the second, and that gain is counted. One that runs out of steps may have up to 50 meV left. The size correction (after Kumagai and Oba) uses a static permittivity of 13.8 to 13.9 by axis, from our DFT code's perturbation theory with r²SCAN. That functional gives this crystal a direct gap of only 0.53 eV, so the permittivity is a rough one, from a coarse k-mesh that avoids the points of high symmetry.", "A DX centre isn't ruled out, since the search has missed that deep state of charge −1 in other such donors. Only the nearest neighbours are listed, so longer bonds may be left out.", "A shallow level's depth isn't the hybrid's own, since the model takes its mass and permittivity from the study in r²SCAN."], "caution": "The crystal's structure or ground state is in some doubt; see the notes after the results.", "structure": {"cell": {"a": 5.875, "c": 11.654}, "sites": [["In", "4a", 0, 0, 0], ["Ga", "4b", 0, 0, 0.5], ["As", "8d", 0.2757, 0.25, 0.125]], "relaxed_in": "r²SCAN+rVV10", "starting_structure": "a calculated one from the Alexandria database"}, "values": {"host_band_gap_eV": 0.86, "stable_charges": [1, 0], "further_charges_may_be_stable": true, "transition_levels": [{"charges": "+1/0", "above_valence_band_eV": 0.86, "below_conduction_band_eV": 0.0, "kind": "shallow donor"}]}, "ground_state": {"method": "r²SCAN+rVV10", "program": "our DFT code", "energy_above_hull_meV_per_atom": 8, "magnetic_order": "none"}, "notes_on_the_results": {"notes": ["VASP then ran HSE06 on two of the defect's structures and on the perfect cell, with the atoms held. Those are the states that were stable in r²SCAN or might become so, and the hybrid hasn't tested any other charge. The valence-band top is the perfect cell's highest level, moved by r²SCAN's step from its k-point to the true top, and the gap of 0.9 eV is HSE06's by our DFT code.", "As the Fermi level rises through the gap, the defect's charge goes from +1 to 0. (+1/0) is shallow: no deeper state of its electron was found, and a hydrogen-like model with a calculated band mass of 0.058 free-electron masses binds it by under 0.01 eV. No negative state was found to be stable in the gap.", "Counting from the valence-band top, the study from r²SCAN+rVV10's energies, in the same gap, has (+1/0) shallow, under 0.01 eV from the conduction-band bottom by a hydrogen-like model.", "At a charge of +1, it has 4 As at 2.62 Å, where In had 4 As at 2.63 Å.", "The remaining notes are on the crystal's structure and ground state.", "Only estimates put some other structures of this formula higher, so one may still be lower. They rest partly on a stored DFT result in our DFT code's r²SCAN, shifted by a fit to the scale of our DFT code's r²SCAN+rVV10, and partly on a structure that a learned potential relaxed, and DFT didn't.", "At its size, the gap in r²SCAN+rVV10 is typically 20 to 40% too narrow, by our tests, and can be under half the real one."]}, "run_times": {"this_property": ["Our DFT code, r²SCAN single point, 2 runs (8 atoms): 7 s (75 k-points) and 13 s (200 k-points) on 4 vCPUs (AMD EPYC).", "Our DFT code, r²SCAN single point with band energies, 3 runs (8 atoms): from 10 s (5×5×5 k-mesh, bands at 4 k-points) to 21 s (147 k-points, bands at 70 k-points) on 4 vCPUs (AMD EPYC), summing to 42 s.", "Our DFT code, HSE06 single point (8 atoms, 75 k-points): 31 s on 16 vCPUs (AMD EPYC).", "Our DFT code, r²SCAN DFPT permittivity and Born charges with their ground state (8 atoms, 75 k-points): 9.6 min on 4 vCPUs (AMD EPYC).", "Our DFT code, r²SCAN DFPT Γ-point phonons with their ground state (8 atoms, 75 k-points): 8.4 min on 16 vCPUs (AMD EPYC).", "pydefect, finite-size charge corrections, 8 runs: 2 to 3 s each on 4 vCPUs (AMD EPYC), summing to 22 s.", "Its runs, timed or not, include those on the perfect crystal, and the semilocal search for the defect's structures."]}}